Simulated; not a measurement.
{"formula": "AgS2O6F2", "space_group": "P2_1/c", "property": "surface energy and band edges", "of": {"face": "(1 0 0)", "terminations": ["O, with SO at 1.27 Å beneath it as cut", "O, with SOF at 1.33 Å beneath it as cut"]}, "method": {"name": "r²SCAN on a slab, with HSE06 for the band edges that are marked so", "program": "dft", "known_error": "Magnets with a gap are untested, and on ten faces of other crystals ionisation energies were on average 0.8 eV too low in r²SCAN and 0.4 eV off in HSE06, and up to 1.7 and 1.1 too low."}, "notes": ["The slab was started in the crystal's magnetic order, and no other was tried at the face.", "The band edges are the crystal's own, and leave out the face's states in the gap, which either side may hold.", "The moments are sizes, for each element's outermost atoms, however deep those lie. Each is within a sphere whose radius is about 0.4 of its atom's shortest bond, so a change in that bond at the face changes the value by that alone.", "The cut isn't flat, but goes round some atoms.", "The cut breaks 5.7 Ag–O (2.54 to 2.59 Å) bonds per nm², for the two new faces together.", "The slab's two sides differ, so its energy and stress are their means, and any pair of numbers is in the order of the terminations.", "The slab's atoms weren't shaken in DFT, so any distortion that orders the orbitals at the face may have been missed. In our tests with a U on six faces whose ions have a choice of orbitals, shaking lowered two surface energies, by 12 and 23%.", "The slab is bare and stoichiometric. A learned potential (PET-OMat) chose its cut and starting positions, from which r²SCAN relaxed it, with its middle held. A reconstruction may have been missed.", "The remaining notes are on the crystal's structure and ground state.", "r²SCAN can choose the wrong magnetic order, or give one to a crystal that really has none."], "caution": "Some of these results are doubtful; see the notes after them.", "structure": {"cell": {"a": 10.24, "b": 7.819, "c": 8.965, "beta": 113.46}, "sites": [["Ag", "2a", 0, 0, 0], ["Ag", "2d", 0.5, 0, 0.5], ["S", "4e", 0.1467, 0.2193, 0.3306], ["S", "4e", 0.344, 0.7344, 0.2034], ["O", "4e", 0.0255, 0.2045, 0.174], ["O", "4e", 0.1465, 0.1186, 0.9108], ["O", "4e", 0.2101, 0.6906, 0.6798], ["O", "4e", 0.282, 0.1744, 0.3311], ["O", "4e", 0.3515, 0.6641, 0.0567], ["O", "4e", 0.4709, 0.6641, 0.7957], ["F", "4e", 0.114, 0.0833, 0.4392], ["F", "4e", 0.3585, 0.5747, 0.3134]], "relaxed_in": "r²SCAN", "starting_structure": "a calculated one from the Materials Project", "slab": {"atoms": 132, "thickness_A": 28.2, "surface_cell": {"a": 7.82, "b": 8.97, "gamma": 90.0}}}, "values": {"mean_surface_energy_J_per_m2": 0.12, "ionisation_energy_eV": [8.56, 8.54], "electron_affinity_eV": [7.9, 7.87], "ionisation_energy_hse06_eV": [9.64, 9.64], "electron_affinity_hse06_eV": [7.65, 7.64], "filled_surface_states_above_valence_top_eV": 0.17, "mean_tensile_surface_stress_averaged_over_directions_N_per_m": 0.1, "outer_atoms_move_out_from_slab_middle_A": [{"O": -0.15}, {"O": -0.17}], "moment_within_spheres_of_topmost_atoms_μB": [{"Ag": 0.48}, {"Ag": 0.49}], "their_moment_within_spheres_in_the_crystal_μB": [{"Ag": 0.51}, {"Ag": 0.51}]}, "ground_state": {"method": "r²SCAN", "program": "dft", "energy_above_hull_meV_per_atom": 0, "magnetic_order": "ferromagnetic", "kind_of_order_is_decided_in_this_method": false}, "notes_on_the_results": {"notes": ["The face is weakly bound and r²SCAN lacks long-range dispersion forces, so its surface energy may be too low.", "The remaining notes are on the crystal's structure and ground state.", "The magnetic order is undecided, since the lowest states are too close to rank with confidence.", "Without a U, the gap in r²SCAN of a compound with moments on an open d shell can be several times too narrow."]}, "run_times": {"this_property": ["The learned potential PET-OMat, first guess at the structure, which DFT may not use (44 atoms): 12 s on 4 vCPUs (AMD EPYC).", "The learned potential PET-OMat, screening and relaxations of candidate slabs, 4 runs: from 4.5 min (at most 96 atoms, 1 face) to 14 min (at most 200 atoms, 4 faces) on 16 vCPUs, summing to 32 min.", "r²SCAN single point, 13 runs (spin-polarised): from 33 s (44 atoms, 60 k-points) to 4.4 min (132 atoms, 16 k-points, cell with vacuum) on 16 vCPUs (AMD EPYC), summing to 27 min.", "r²SCAN relaxation in a fixed cell, 6 runs (9 k-points, spin-polarised, cell with vacuum): from 2.5 min (88 atoms, 7 steps) to 5.5 min (132 atoms, 8 steps) on 16 vCPUs (AMD EPYC), summing to 24 min.", "r²SCAN single point with band energies, 5 runs (spin-polarised): from 18 s (44 atoms, 18 k-points, bands at 1 k-point) to 10 min (132 atoms, 12 k-points, bands at 17 k-points, cell with vacuum) on 16 vCPUs (AMD EPYC), summing to 25 min.", "HSE06 single point (44 atoms, 18 k-points, spin-polarised): 59 s on 32 vCPUs (AMD EPYC).", "HSE06 single point, 3 runs (88 atoms, spin-polarised, cell with vacuum): from 6.7 min (4 k-points) to 12 min (6 k-points) on 16 vCPUs (AMD EPYC), summing to 29 min.", "Together these used 37 vCPU-hours.", "These runs were for 3 cuts of its faces together."]}}